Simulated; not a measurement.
{"formula": "Sr3Ga2N4", "space_group": "Pnna", "property": "lattice thermal conductivity", "of": {"temperature_K": 300}, "method": {"name": "the phonons' Boltzmann equation with three-phonon, four-phonon and isotope scattering, and wave-like tunnelling between branches, on forces from r²SCAN", "program": "The DFT code, phono3py 4.13 and FourPhonon 1.3, with our own scripts for the force constants", "known_error": "In our test of r²SCAN near 300 K on 44 crystals that are bonded in three dimensions, it lay typically 13% above single crystals' measured values and 50% above polycrystals', and one in ten was off by a factor of 2."}, "notes": ["The conductivity is a mean over directions, for the perfect lattice as it is at 0 K, whether or not that survives to this temperature.", "The force constants were fitted to the forces in 40 randomly displaced supercells, with Born charges found by perturbation theory with r²SCAN.", "The strongest bonds set the cubic forces' share, which says little of a loosely held atom.", "The carriers' medians are weighted by the heat that each mode carries, and that of the free path needn't be the product of the other two. These medians follow whichever modes still carry the heat, so more scattering can raise them.", "Branches are counted from the lowest at each wavevector.", "The phonons' mesh has 175 wavevectors, and a listed mode's share of the heat is that of all its equivalent wavevectors together. The modes nearest Γ also stand for the longer waves that the mesh misses, so their shares, and those of the lowest frequencies, depend on the mesh.", "Tunnelling between branches is in the conductivity, and is left out of the shares of the heat and of the medians.", "An element's sites are numbered in the order in which the structure lists them.", "Wavevectors q are in the reciprocal axes of the conventional cell.", "The remaining notes are on the crystal's structure and ground state.", "The gap in r²SCAN is typically 20 to 30% too narrow, by our tests."], "caution": "The crystal's structure or ground state is in some doubt; see the notes after the results.", "structure": {"cell": {"a": 5.943, "b": 10.257, "c": 9.535}, "sites": [["Sr", "4c", 0.25, 0, 0.0959], ["Sr", "8e", 0.1093, 0.1545, 0.4126], ["Ga", "4c", 0.25, 0, 0.7704], ["Ga", "4d", 0.6612, 0.25, 0.25], ["N", "8e", 0.0079, 0.0955, 0.6684], ["N", "8e", 0.1254, 0.6469, 0.6245]], "relaxed_in": "r²SCAN", "starting_structure": "a measured one from the Crystallography Open Database"}, "values": {"conductivity_W_per_m_K": 2.7, "conductivity_by_axis_W_per_m_K": {"a": 2.6, "b": 3.1, "c": 2.2}, "isotopically_pure_conductivity_W_per_m_K": 2.7, "conductivity_in_100_nm_grains_W_per_m_K": 2.1, "conductivity_by_axis_within_one_100_nm_grain_W_per_m_K": {"a": 1.9, "b": 2.6, "c": 1.6}, "frequency_below_which_heat_is_carried_in_100_nm_grains_cm-1": {"50%": 62, "90%": 272}, "percent_of_heat_by_the_lowest_three_branches_in_100_nm_grains": 39, "lattice_thermal_diffusivity_mm2_per_s": 1.2, "isochoric_heat_capacity_MJ_per_m3_K": 2.14, "heat_carriers": {"median_free_path_nm": 20, "median_speed_km_per_s": 2.6, "median_lifetime_ps": 7.6, "percent_of_heat_capacity_that_carries_half_the_heat": 0.62}, "frequency_below_which_heat_is_carried_cm-1": {"50%": 51, "90%": 222}, "percent_of_heat_by_frequency_cm-1": {"0 to 50": 49, "50 to 100": 26, "100 to 150": 8, "150 to 200": 5, "200 to 250": 2, "250 to 300": 5, "over 300": 4}, "percent_of_heat_by_branch": {"1": 17, "2": 20, "3": 10, "4": 11, "5": 6, "6": 2, "7 to 108": 34}, "modes_that_carry_the_most_heat": [{"branch": 4, "at": "q = (1/7, 0, 0)", "equivalent_wavevectors": 2, "frequency_cm-1": 46, "speed_km_per_s": 5.6, "lifetime_ps": 21, "percent_of_heat": 5.1}, {"branch": 5, "at": "q = (1/7, 0, 1/5)", "equivalent_wavevectors": 4, "frequency_cm-1": 58, "speed_km_per_s": 5.1, "lifetime_ps": 11, "percent_of_heat": 3.6}, {"branch": 3, "at": "q = (0, 0, 1/5)", "equivalent_wavevectors": 2, "frequency_cm-1": 36, "speed_km_per_s": 5.0, "lifetime_ps": 21, "percent_of_heat": 3.5}, {"branch": 2, "at": "q = (0, 0, 1/5)", "equivalent_wavevectors": 2, "frequency_cm-1": 20, "speed_km_per_s": 2.8, "lifetime_ps": 53, "percent_of_heat": 2.6}, {"branch": 4, "at": "q = (0, 1/5, 1/5)", "equivalent_wavevectors": 4, "frequency_cm-1": 46, "speed_km_per_s": 4.5, "lifetime_ps": 11, "percent_of_heat": 2.5}, {"branch": 2, "at": "q = (1/7, 0, 0)", "equivalent_wavevectors": 2, "frequency_cm-1": 23, "speed_km_per_s": 2.9, "lifetime_ps": 35, "percent_of_heat": 2.3}, {"branch": 3, "at": "q = (0, 1/5, 0)", "equivalent_wavevectors": 2, "frequency_cm-1": 38, "speed_km_per_s": 5.5, "lifetime_ps": 13, "percent_of_heat": 2.3}, {"branch": 2, "at": "q = (0, 1/5, 1/5)", "equivalent_wavevectors": 4, "frequency_cm-1": 32, "speed_km_per_s": 3.2, "lifetime_ps": 20, "percent_of_heat": 2.2}], "heat_capacity_weighted_anharmonic_linewidth_percent_of_frequency": 2.4, "cubic_forces_at_classical_thermal_displacements_percent_of_harmonic": 16, "four_phonon_percent_of_heat_carrying_phonons_scattering": 6, "tunnelling_percent_of_conductivity": 17}, "ground_state": {"method": "r²SCAN", "program": "dft", "energy_above_hull_meV_per_atom": 0, "magnetic_order": "none"}, "notes_on_the_results": {"notes": ["The conductivity would be 6% higher without four-phonon scattering, and unchanged in the relaxation-time approximation.", "Our own correction for the longest sound waves, which phono3py's mesh samples poorly, gives 14% of the conductivity.", "The grains' walls are taken to scatter every phonon. The conductivity in grains includes 0.46 W/(m K) of tunnelling, which was calculated again with the walls' scattering added to the modes' widths. The values by axis within one grain include tunnelling.", "Tunnelling isn't calculated again for the mean values without four-phonon scattering and with one isotope of each element, but is held at 0.46 W/(m K).", "By the fitted force constants, the lowest optical mode at Γ is 36 cm⁻¹, with 76% of its kinetic energy on Sr (60% on Sr2 and 16% on Sr1) and 17% on Ga; and the lowest mode of the waves that double the cell, at q = (0, 0, 1/2), is 33 cm⁻¹, moving the atoms mostly along b, with 68% of its kinetic energy on Sr (43% on Sr2 and 24% on Sr1) and 24% on Ga (12% on Ga1 and 11% on Ga2). Under 40 cm⁻¹ the fit can be off by tens of cm⁻¹, and can hide a weak instability. A mode can be low because its atoms are heavy, so these shares needn't show which atom is held most loosely.", "A separate calculation of its harmonic spectrum, by frozen waves, found no imaginary mode at its own wavevectors.", "The remaining notes are on the crystal's structure and ground state.", "Learned potentials relaxed some other structures of this formula and put them higher, and DFT didn't calculate them, so one may still be lower."]}, "run_times": {"this_property": ["Drawing of randomly displaced supercells: 2 s on 4 vCPUs (AMD EPYC).", "r²SCAN single point, 44 runs: from 13 s (108 atoms, 2 k-points) to 59 s (180 atoms, 4 k-points) on 16 vCPUs (AMD EPYC), summing to 22 min.", "r²SCAN DFPT permittivity and Born charges with their ground state (36 atoms, 24 k-points, further k-points of its own for the field's response): 1.8 min on 16 vCPUs (AMD EPYC).", "phono3py and FourPhonon, phonon Boltzmann transport with three-phonon scattering and randomly sampled four-phonon processes, after a fit of force constants to given forces (36 atoms, 175 three-phonon q-points): 7.4 min on 16 vCPUs (AMD EPYC).", "Together these used 8.3 vCPU-hours."]}}